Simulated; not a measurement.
{"property": "core-level binding energies and their shifts (XPS)", "surface": "α-cristobalite SiO₂(101) with 4.9 single silanols per nm²", "species": "What this step leaves on the surface.", "step": "Co-reactant's ligand exchange, on α-cristobalite SiO₂(101) with 4.9 single silanols per nm²: first SiH(NMe₂)₃ binds at O–H and loses NMe₂ as HNMe₂; and in this step H₂O replaces the grafted group's NMe₂ with OH, releasing HNMe₂", "equation": "O–SiH(NMe₂)₂* + H₂O → O–SiH(NMe₂)(OH)* + HNMe₂", "notation": "A star marks what is bound to the surface. The atoms before a grafted atom count the surface's hydrogens that its ligands have taken, and it may be bonded to more. NMe₂ is dimethylamido.", "molecules": ["SiH(NMe₂)₃, tris(dimethylamino)silane (3DMAS)", "H₂O, water", "HNMe₂, dimethylamine"], "structure_from": "r²SCAN+rVV10 in our DFT code relaxed it, after a search with a learned potential. In that functional the step's energy is -0.52 eV, where a negative one is downhill. That doesn't show that the step occurs, and the product may have lower forms.", "series": ["Core levels after a step on several surfaces: first SiH(NMe₂)₃ binds at X–H and loses NMe₂ as HNMe₂; and in this step H₂O replaces the grafted group's NMe₂ with OH, releasing HNMe₂, changing the surface", "Core levels after a step on α-cristobalite SiO₂(101) with 4.9 single silanols per nm²: first SiHL₃ binds at O–H and loses L as HL; and in this step H₂O replaces the grafted group's L with OH, releasing HL, changing the ligand L", "Core levels after a step on α-cristobalite SiO₂(101) with 4.9 single silanols per nm²: first a precursor of Si binds at O–H and loses NMe₂ as HNMe₂; and in this step H₂O replaces the grafted group's NMe₂ with OH, releasing HNMe₂, changing the rest of the precursor", "Core levels after a step on α-cristobalite SiO₂(101) with 4.9 single silanols per nm²: first SiH(NMe₂)₃ binds at O–H and loses NMe₂ as HNMe₂; and in this step H₂O replaces the grafted group's L with OH, releasing HL, changing which ligand L reacts", "Core levels after a step on α-cristobalite SiO₂(101) with 4.9 single silanols per nm²: first SiH(NMe₂)₃ binds at O–H and loses NMe₂ as HNMe₂; and in this step HY replaces the grafted group's NMe₂ with Y, releasing HNMe₂, changing the molecule HY", "Core levels after a step on α-cristobalite SiO₂(101) with 4.9 single silanols per nm²: H₂O replaces one NMe₂ of grafted SiH(NMe₂)₃ after another, changing the number of ligands already replaced"], "slab": "The slab was cut from the bulk crystal, with two sheets of tetrahedra. Its lowest layers are held at the bulk's places, and their cut bonds are capped with H. Its top was annealed with the learned potential PET-MAD-S 1.6, and r²SCAN+rVV10 then chose among several forms. Here its cell has 65 O, 33 Si, 23 H, 2 C and N in all, on 1.63 nm², which makes 0.61 of the added species per nm².", "definition": "A binding energy is the energy that takes one electron out of that atom's core shell, with the other electrons relaxed and the nuclei held, as in the main line of an X-ray photoelectron spectrum (XPS). It counts from the clean face's vacuum level, with the substrate's own lines held where they are on the clean face, as spectra are aligned in practice. A measured spectrum counts from the sample's Fermi level, and so lies several eV lower, so it's the distances between the lines here, the substrate's included, that compare with one. A shift is this line less the other, so that a positive one is a higher binding energy. Its initial-state part is the change in the depth of the shell's Kohn–Sham level without a hole, and its final-state part is the rest, which is negative where the hole is better screened. Satellites, multiplets and vibrations are left out.", "method": "Plane-wave PAW DFT in VASP 6.6.1, in r²SCAN, HSE06 and PBEsol, all on that one structure, with a cutoff of 450 eV, real-space projectors, Gaussian smearing of 0.05 eV, the Γ point, and the Coulomb kernel cut off across the vacuum. The PAW files are O, Si_GW, H, C and N_GW. Each energy is the difference of two self-consistent total energies, with and without the hole (ΔSCF). The hole is spherical and has no spin, and the rest of the core is frozen. The runs have no spin. The electron leaves the slab. Our own classical correction turns the thin slab, with a hole in every cell, into a thick solid with one hole. It treats the hole as a charge in a layered dielectric (after Komsa and Pasquarello, Phys. Rev. Lett. 110, 095505, 2013), whose permittivity is the slab's own answer to a field in r²SCAN. With a hole the bands' fillings are held, with few or no empty bands, so VASP's warnings of too few bands and of their order are expected. The energy is minimised until a step gains under 3 meV, or for at most 16 steps (twice, if those still gain over 30), in PBEsol from the ground state's orbitals, and then in each other functional from the last one's. That aims at the state which grows out of the ground state, though where the hole pulls an empty level down, electrons can drift into it. Charges are Bader's, from critic2, and count the hole's own. They're only a rough guide to a shift, since a hole makes its atom's basin swell, and the border between two atoms of one element moves easily. So a species' gain of Bader electrons overstates what the hole draws from the slab, most of all where its atom is bonded to the surface. A bond here is a distance within about 0.4 Å of the sum of two covalent radii. For H that is 0.3 Å, so a line's fragment may be named without an H that bridges to the surface.", "scale": "The calculation gives only differences, so each functional is made to match one measured line of each element, which no shift depends on: Si 2p3/2 at 107.1 eV in SiH4 gas (our estimate from the 107.3 eV that Ozaki et al., 2016 give for Si 2p, which we take for the doublet's centre); O 1s at 539.9 eV in H2O gas (as given by Ozaki et al., 2016); N 1s at 405.52 eV in NH3 gas (as given by Jana and Herbert, 2023); C 1s at 290.84 eV in CH4 gas (as given by Wang and Chong, 2025).", "known_errors": "Our lab check was on OH, water and small molecules on oxides, half of them on TiO₂. r²SCAN missed 14 measured shifts between two lines of one element in one sample by 0.30 eV on average, or 11% of their mean size (HSE06 by 0.31 eV and PBEsol by 0.29 eV), and by 1.1 at most, and had the right sign in 14 of the 14 of 0.2 eV or more. It missed 4 distances between lines of unlike elements by 0.34 eV on average, or 0.16% (HSE06 by 0.26 eV and PBEsol by 0.53 eV), and by 0.5 at most. That met our own marks. It had no case like this one, with such a species on this sort of substrate, so these values' errors may be larger. On the molecules by which we chose the PAW files, r²SCAN's shifts differed on average from those of all-electron PySCF, whose whole core relaxes, by 0.18 eV for Si (7%; 6 molecules; 0.11 eV in the final-state part alone), 0.03 eV for O (2%; 8 molecules; 0.05 eV in the final-state part alone), 0.04 eV for N (1%; 8 molecules; 0.02 eV in the final-state part alone) and 0.05 eV for C (1%; 10 molecules; 0.03 eV in the final-state part alone). In tests on a few insulators and semiconductors, a line moved by 0.03 eV on average and 0.16 at most with the holes twice as far apart, at the same coverage (21 holes, in PBEsol); by 0.03 eV on average and 0.10 at most with a thicker slab (9 holes, in PBEsol); by 0.01 eV on average and 0.08 at most with a finer k-mesh (15 holes, in PBEsol); by 0.03 eV on average and 0.13 at most with a cutoff of 600 eV and exact projectors (9 holes, in r²SCAN). Between our thin slabs of one compound, the distance of the substrate's own lines from each other varies by up to about 0.4 eV (0.7 in SrTiO₃). No shift of a surface species from a free molecule was checked against measurements, and such a one also has the error of the face's vacuum level. The lines are for this coverage, and include the field of the species in the other cells. In three PBEsol tests outside metals, a quarter of the coverage moved a line by 0.14 to 0.37 eV, or 14 to 27% of the species' change to the vacuum level. A line also depends on its structure: bonds 0.02 Å shorter moved one molecule's Hf 4f by 0.22 eV.", "doubts_on_the_structure": ["Each line's atom is described by its bonds in the structure that was used."], "substrate": {"about": "Its own lines are of a hole on one atom near the clean slab's middle, which is only 4 Å under its outermost atoms, moved by their initial-state shifts to the mean of that element's atoms there.", "binding_energy_eV": {"Si 2p3/2": {"r²SCAN": 108.64, "HSE06": 108.69, "PBEsol": 108.4}, "O 1s": {"r²SCAN": 537.97, "HSE06": 537.95, "PBEsol": 537.94}}, "electronic_permittivity_in_the_slab's_middle_in_r²SCAN": 2.2, "change_of_the_vacuum_level_from_the_clean_face's_in_r²SCAN_eV": -0.28}, "lines": [{"line": "Si 2p3/2", "atom": "Si1", "which_is": "Si in C2H8NOSi, bonded to H, O and N, and to O of the surface", "atoms_like_it_with_itself": 1, "bond_lengths_ang": {"H": [1.48], "O": [1.65], "N": [1.7], "surface O": [1.62]}, "height_over_the_clean_face's_outermost_heavy_atom_ang": 1.4, "binding_energy_eV": {"r²SCAN": 107.57, "HSE06": 107.62, "PBEsol": 107.42}, "shifts": [{"from": "the substrate's own line", "eV": {"r²SCAN": -1.07, "HSE06": -1.07, "PBEsol": -0.98}, "initial-state_part_in_r²SCAN_eV": -1.07, "final-state_part_in_r²SCAN_eV": 0.0}, {"from": "free SiH(NMe2)3's Si bonded to H and 3 N", "eV": {"r²SCAN": 1.41, "HSE06": 1.41, "PBEsol": 1.34}, "initial-state_part_in_r²SCAN_eV": 1.57, "final-state_part_in_r²SCAN_eV": -0.16}], "in_r²SCAN": {"bader_charge_without_and_with_the_hole_e": [3.04, 2.96], "species'_gain_of_bader_electrons_with_the_hole": 0.22, "correction_for_the_hole's_images_already_included_eV": 2.22}}, {"line": "O 1s", "atom": "O2", "which_is": "O in C2H8NOSi, bonded to H and Si", "atoms_like_it_with_itself": 1, "bond_lengths_ang": {"H": [0.97], "Si": [1.65]}, "hydrogen_bonds": ["accepted from O, 1.78 Å from the H", "donated to O, 2.09 Å from the H"], "height_over_the_clean_face's_outermost_heavy_atom_ang": 1.2, "binding_energy_eV": {"r²SCAN": 538.36, "HSE06": 538.34, "PBEsol": 538.34}, "shifts": [{"from": "the substrate's own line", "eV": {"r²SCAN": 0.39, "HSE06": 0.39, "PBEsol": 0.4}, "initial-state_part_in_r²SCAN_eV": 0.01, "final-state_part_in_r²SCAN_eV": 0.38}, {"from": "free H2O's O bonded to 2 H", "eV": {"r²SCAN": -1.54, "HSE06": -1.56, "PBEsol": -1.56}, "initial-state_part_in_r²SCAN_eV": 0.59, "final-state_part_in_r²SCAN_eV": -2.13}], "in_r²SCAN": {"bader_charge_without_and_with_the_hole_e": [-1.47, -0.86], "species'_gain_of_bader_electrons_with_the_hole": 0.12, "correction_for_the_hole's_images_already_included_eV": 2.19}}, {"line": "N 1s", "atom": "N3", "which_is": "N in C2H8NOSi, bonded to 2 C and Si", "atoms_like_it_with_itself": 1, "bond_lengths_ang": {"C": [1.46, 1.46], "Si": [1.7]}, "height_over_the_clean_face's_outermost_heavy_atom_ang": 2.0, "binding_energy_eV": {"r²SCAN": 404.22, "HSE06": 404.26, "PBEsol": 404.35}, "shifts": [{"from": "free SiH(NMe2)3's N bonded to 2 C and Si", "eV": {"r²SCAN": 0.48, "HSE06": 0.47, "PBEsol": 0.44}, "initial-state_part_in_r²SCAN_eV": 0.89, "final-state_part_in_r²SCAN_eV": -0.41}], "in_r²SCAN": {"bader_charge_without_and_with_the_hole_e": [-1.56, -1.33], "species'_gain_of_bader_electrons_with_the_hole": 0.08, "correction_for_the_hole's_images_already_included_eV": 2.29}}, {"line": "C 1s", "atom": "C4", "which_is": "C in C2H8NOSi, bonded to 3 H and N", "atoms_like_it_with_itself": 2, "bond_lengths_ang": {"H": [1.09, 1.09, 1.1], "N": [1.46]}, "height_over_the_clean_face's_outermost_heavy_atom_ang": 2.0, "binding_energy_eV": {"r²SCAN": 291.29, "HSE06": 291.31, "PBEsol": 291.24}, "shifts": [{"from": "free SiH(NMe2)3's C bonded to 3 H and N", "eV": {"r²SCAN": 0.16, "HSE06": 0.17, "PBEsol": 0.12}, "initial-state_part_in_r²SCAN_eV": 0.62, "final-state_part_in_r²SCAN_eV": -0.46}], "in_r²SCAN": {"bader_charge_without_and_with_the_hole_e": [0.41, -0.73], "species'_gain_of_bader_electrons_with_the_hole": 0.06, "correction_for_the_hole's_images_already_included_eV": 2.29}}, {"line": "O 1s", "atom": "O5", "which_is": "surface O bonded to Si, and to Si of the species", "atoms_like_it_with_itself": 1, "bond_lengths_ang": {"Si": [1.6], "species Si": [1.62]}, "height_over_the_clean_face's_outermost_heavy_atom_ang": 0.1, "binding_energy_eV": {"r²SCAN": 537.82, "HSE06": 537.78, "PBEsol": 537.82}, "shifts": [{"from": "the substrate's own line", "eV": {"r²SCAN": -0.15, "HSE06": -0.17, "PBEsol": -0.12}, "initial-state_part_in_r²SCAN_eV": -0.2, "final-state_part_in_r²SCAN_eV": 0.05}], "in_r²SCAN": {"bader_charge_without_and_with_the_hole_e": [-1.63, -0.91], "correction_for_the_hole's_images_already_included_eV": 2.11}}], "agreement_of_the_functionals": {"shifts_whose_sign_they_agree_on": 7, "shifts_whose_sign_they_disagree_on": 0, "their_mean_span": "0.05 eV, or 6% of the shifts' mean size"}, "clean_face's_top_atoms'_binding_energies_in_r²SCAN_eV": ["O bonded to H and Si, 0.3 Å deep: 538.52", "Si bonded to 4 O, 1.4 Å deep: 108.74", "O bonded to 2 Si, 1.3 Å deep: 538.13", "Si bonded to 4 O, 1.8 Å deep: 108.64", "O bonded to 2 Si, 1.9 Å deep: 538.04", "Si bonded to 4 O, 2.3 Å deep: 108.73", "O bonded to 2 Si, 2.9 Å deep: 537.98", "Si bonded to 4 O, 2.9 Å deep: 108.63"], "structure": {"about": "In Å, with z along the outward normal. The atoms with lines are numbered, and the rest of the species and the slab's nearest atoms follow.", "cell_ang": [[12.857, 0.0, 0.0], [-2.052, 12.692, 0.0], [0.0, 0.0, 23.0]], "atoms": ["Si1 0.00 0.00 0.00", "O2 -1.07 -1.22 -0.29", "N3 -0.95 1.32 0.51", "C4 -0.36 2.65 0.57", "O5 0.80 0.40 -1.35", "H 1.03 -0.48 0.94", "C -2.05 1.15 1.44", "H -2.47 0.15 1.36", "H -2.85 1.87 1.21", "H -1.75 1.32 2.48", "H 0.03 2.89 1.57", "H 0.46 2.75 -0.14", "H -1.11 3.41 0.31", "H -0.68 -2.01 -0.69", "Si 0.85 1.06 -2.81", "H -2.41 -0.43 -1.15", "O 0.74 -3.19 -1.68", "H -2.84 2.52 -1.29", "O 2.06 2.12 -2.79", "H 1.63 -3.03 -1.33", "O 1.05 -0.08 -3.94", "O -0.54 1.82 -3.16", "O -3.00 0.03 -1.78", "O -3.24 3.39 -1.42", "O -2.21 -2.03 -3.29", "Si 0.66 -3.81 -3.19", "O 3.22 -1.29 -3.20", "O -0.86 -4.21 -3.51", "O -1.66 5.15 -2.75"]}, "run_times": ["the ground state of a slab in VASP, in PBEsol and then r²SCAN and then HSE06, with its answer to a field (124 atoms): 1,942 s on 16 vCPUs (AMD EPYC).", "a core hole of a slab in VASP, in PBEsol and then r²SCAN and then HSE06, 5 runs (124 atoms): 559 to 1,094 s each on 16 vCPUs (AMD EPYC, Intel Xeon)."]}